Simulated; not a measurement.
{"formula": "Ca2Ge0.875Si0.125O4", "space_group": "Pnma", "property": "random alloy", "of": {"alloy": "Ca2Ge1-xSixO4", "x": 0.125}, "method": {"name": "r²SCAN on a special quasirandom cell of 112 atoms, at 0 K and without the entropy of mixing; the gap is HSE06's without spin–orbit coupling, self-consistent on one k-point, plus what a dense mesh adds in the end members, and with degenerate band edges averaged", "program": "The DFT code, and icet 4.0 for the arrangement", "known_error": "In our tests on crystals other than halides to which it gave 4 to 6 eV, HSE06 missed 14 measured band gaps by 0.4 eV on average, nearly always too narrow, and 28 edges of absorption by as much, either way."}, "notes": ["In our tests two codes' mixing energies differed by up to 1.3 meV per atom, which here would be 0.08 eV in the interaction parameter.", "The cell holds only 2 Si atoms, so it is a rough stand-in for a random alloy, above all for the bowing.", "The distances are means over each shared site's 4 nearest atoms.", "Coordinates of k are in the reciprocal axes of the conventional cell."], "values": {"band_gap_eV": 5.47, "band_gap_with_spin_orbit_eV": 5.47, "gap_type": "indirect", "valence_top_at": "zone-boundary point k = (0, 0, 0.5)", "conduction_bottom_at": "Γ", "least_direct_gap_eV": 5.67, "bowing_at_this_x_eV": 0.46, "end_members_gaps_in_this_structure_eV": {"Ca2GeO4": 5.46, "Ca2SiO4": 5.94}, "mixing_energy_meV_per_atom": 0.7, "interaction_parameter_eV_per_shared_site": 0.043, "formation_energy_eV_per_atom": -2.868, "density_g_per_cm3": 3.49, "volume_Å3_per_atom": 14.35, "volume_above_vegards_law_percent": 0.0, "mean_nearest_neighbour_distances_Å": {"Ge–O": 1.77, "Si–O": 1.65}}, "structure": {"cell": {"a": 11.366, "b": 6.773, "c": 5.218}, "sites": [["Ca", "4a", 0, 0, 0], ["Ca", "4c", 0.2202, 0.25, 0.492], [{"Ge": 0.875, "Si": 0.125}, "4c", 0.4039, 0.25, 0.9298], ["O", "4c", 0.0453, 0.25, 0.7113], ["O", "4c", 0.4073, 0.25, 0.2613], ["O", "8d", 0.1635, 0.5453, 0.2852]], "relaxed_in": "r²SCAN", "starting_structure": "one between the relaxed Ca2GeO4 and Ca2SiO4, both begun in the structure of Ca2GeO4, which is a measured one from the Crystallography Open Database"}, "ground_state": {"method": "r²SCAN", "program": "dft", "energy_above_hull_meV_per_atom": 1}, "notes_on_the_results": {"notes": ["The structure is the supercell's average, in Ca2GeO4's symmetry, and the atoms lie up to 0.11 Å from its sites. A learned potential took the relaxation's first steps, and DFT finished it.", "The formation energy is relative to fcc Ca, diamond Ge, diamond Si and O₂ molecules."]}, "run_times": {"this_property": ["r²SCAN single point, 2 runs (28 atoms): 15 s (24 k-points, spin-polarised) and 32 s (108 k-points) on 4 vCPUs.", "r²SCAN relaxation (28 atoms, 24 k-points, 4 steps): 16 s on 4 vCPUs (AMD EPYC 9R45).", "r²SCAN single point with band energies, 2 runs (28 atoms, 24 k-points): 6 s (bands at 16 k-points) and 9 s (bands at 52 k-points) on 16 vCPUs (AMD EPYC).", "The learned potential PET-MAD, first guess at the structure, which DFT may not use (28 atoms): 14 s on 4 vCPUs (AMD EPYC).", "r²SCAN single point, 3 runs (28 atoms): from 12 s (24 k-points, spin-polarised) to 26 s (32 k-points) on 4 vCPUs (AMD EPYC), summing to 61 s.", "r²SCAN single point (28 atoms, 108 k-points): 10 s on 16 vCPUs (AMD EPYC).", "r²SCAN relaxation, 2 runs (4 steps): 8 s (28 atoms, 24 k-points) and 68 s (112 atoms, 2×2×2 k-mesh) on 16 vCPUs (AMD EPYC).", "r²SCAN single point with band energies, 3 runs: from 9 s (28 atoms, 24 k-points, bands at 25 k-points) to 19 s (112 atoms, 1 k-point, bands at 3 k-points) on 16 vCPUs (AMD EPYC), summing to 42 s.", "r²SCAN single point with band energies, 2 runs (28 atoms, 4 k-points, bands at 3 k-points): 13 s each on 4 vCPUs (AMD EPYC).", "The learned potential PET-MAD, relaxations of the shaken end members, with the choice of their supercell (112 atoms): 67 s on 4 vCPUs (AMD EPYC).", "HSE06 single point with band energies, 4 runs (28 atoms, bands at 3 k-points): from 23 s (18 k-points) to 37 s (4 k-points) on 16 vCPUs (AMD EPYC), summing to 1.9 min.", "icet and the learned potential PET-MAD, search for a special quasirandom structure, and its relaxation to start DFT from (112 atoms): 42 s on 4 vCPUs (AMD EPYC).", "r²SCAN+SOC single point with band energies, 2 runs (28 atoms, 4 k-points, bands at 3 k-points): 13 to 15 s each on 16 vCPUs (AMD EPYC).", "HSE06 single point with unfolded bands (112 atoms, 1 k-point, bands at 3 k-points): 22 min on 16 vCPUs (AMD EPYC).", "Together these used 7.5 vCPU-hours.", "Its runs, timed or not, include those on its pure end members."]}}